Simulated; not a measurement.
{"material": "amorphous Si₁₀Se₉₀", "nominal_atomic_percent": {"Se": 90.0, "Si": 10.0}, "how_its_cells_were_made": "A learned potential (a NEP) cooled 6 melts of about 100 atoms (starting temperature 1200 K) at 0.7 K/ps, under 0.3 GPa, and another, PET-MAD, annealed them. VASP, in r²SCAN+rVV10 without spin, then relaxed each glass's atoms and volume at 0 K. The melts were cooled under a load, which was chosen to bring six trial glasses near their measured densities. So fast a quench leaves more disorder than a real glass has, and the composition may really crystallise or unmix.", "cell": "Number 5 of 6. One cell's values scatter about the glass's.", "atoms_in_the_cell": {"Se": 90, "Si": 10}, "structure": {"method": "A learned potential's quench, last relaxed in r²SCAN+rVV10 by our DFT code.", "cubic_cell_side_angstrom": 14.514, "positions_angstrom": {"Se": [[7.5, 9.83, 4.02], [10.6, 2.28, 0.27], [9.45, 2.7, 8.66], [3.96, 12.93, 10.37], [3.99, 9.79, 2.06], [8.0, 0.67, 2.26], [13.86, 12.36, 0.38], [2.91, 1.26, 7.84], [0.26, 7.71, 13.1], [4.17, 8.38, 13.11], [0.95, 7.48, 3.95], [10.33, 0.51, 11.0], [0.74, 1.31, 8.85], [7.31, 7.91, 7.74], [3.2, 1.84, 11.51], [10.41, 3.47, 3.66], [4.35, 9.55, 9.07], [12.3, 1.9, 11.02], [10.68, 7.11, 9.33], [0.21, 3.97, 11.51], [3.97, 12.94, 3.16], [6.27, 4.15, 7.77], [4.52, 4.46, 4.45], [1.82, 1.39, 0.32], [7.09, 5.87, 12.2], [13.84, 2.62, 2.36], [5.22, 14.29, 4.59], [2.08, 6.39, 9.8], [11.5, 14.47, 7.19], [6.76, 2.71, 13.08], [6.56, 6.1, 14.44], [3.27, 2.29, 1.91], [5.0, 10.71, 7.17], [2.59, 1.46, 4.03], [0.91, 8.98, 0.45], [5.19, 7.37, 8.58], [9.36, 0.87, 7.11], [0.13, 12.31, 7.2], [7.87, 12.87, 2.83], [12.26, 8.75, 1.85], [12.36, 5.37, 0.85], [11.2, 12.38, 8.3], [3.22, 10.76, 5.65], [13.91, 1.69, 5.36], [13.6, 13.17, 11.04], [8.71, 8.39, 9.58], [10.74, 10.44, 1.23], [13.23, 11.86, 5.23], [2.75, 4.39, 8.68], [1.39, 3.03, 5.27], [7.23, 10.56, 0.23], [13.59, 8.37, 8.34], [0.24, 11.09, 3.7], [12.11, 8.2, 5.49], [7.53, 11.74, 9.33], [7.45, 9.65, 12.58], [12.57, 3.05, 6.66], [7.7, 8.08, 2.46], [7.2, 13.04, 5.07], [6.42, 3.73, 0.62], [0.62, 12.95, 2.26], [6.24, 0.87, 9.34], [1.03, 9.04, 7.03], [5.66, 6.38, 4.94], [11.79, 4.68, 5.16], [8.6, 4.44, 7.36], [1.91, 7.09, 6.19], [11.15, 7.52, 3.48], [4.62, 13.32, 0.88], [10.15, 5.94, 0.06], [10.49, 11.25, 11.62], [5.51, 4.18, 11.7], [1.33, 5.73, 2.52], [9.61, 10.68, 4.74], [13.47, 0.53, 12.51], [3.39, 6.11, 1.32], [2.15, 12.82, 6.27], [14.32, 5.85, 10.01], [13.85, 9.87, 10.13], [0.2, 3.08, 0.17], [10.25, 9.29, 6.49], [11.61, 14.05, 2.94], [10.66, 5.38, 10.87], [7.78, 6.2, 3.88], [5.55, 2.85, 6.03], [1.14, 9.07, 11.36], [10.14, 13.32, 14.34], [7.22, 13.39, 12.39], [3.88, 10.73, 12.96], [10.64, 7.03, 12.66]], "Si": [[10.1, 0.4, 1.45], [3.08, 8.26, 0.6], [11.37, 13.05, 10.48], [4.96, 11.1, 0.41], [6.22, 13.32, 10.33], [11.78, 3.41, 1.84], [11.73, 12.5, 1.24], [1.7, 2.93, 10.14], [4.0, 0.61, 9.75], [8.23, 11.53, 11.5]]}}, "density": {"method": "The volume that VASP's r²SCAN+rVV10 gave after the learned potential's quench.", "known_error": "It was about 4% under the measured density in 32 chalcogenide glasses and films.", "g_per_cm3": 4.01}, "thermal_conductivity": {"method": "Calculated by the harmonic theory of Allen and Feldman, in r²SCAN+rVV10 without spin, by our plane-wave PAW DFT code. That relaxed the cell's atoms again at its volume, to 0.003 eV/Å, and found its force constants by perturbation theory, at 300 eV and Γ. They were interpolated to 4×4×4 wavevectors, with the long-ranged forces of the Born charges. A mode's diffusivity sums its couplings to the others by the heat flux, and we gave that sum's delta function a Gaussian's standard deviation of 0.39 meV, which is four spacings of the lower half of the modes. The modes have Bose–Einstein statistics, and the structure is frozen at every temperature. Anharmonicity, the long free paths of sound waves, any electrons' heat and a film's interfaces are left out.", "known_error": "It usually reads low, and it failed its check on changes. For about 35 chalcogenide glasses and films at room temperature, it gave a median of about 0.75 of the measured value, and 0.6 to 1.15 for eight in ten. Most bulk selenides read about 0.7, as did Ge₂Sb₂Te₅, the best-measured film, while one laboratory's films and two Te-rich glasses mostly read high. It followed the changes among bulk Ge–Ga–Se glasses, but among like tellurides it did worse than assuming none. Other temperatures are unchecked, and many such glasses soften or crystallise below 600 K.", "at_300_k_w_per_m_k": 0.118, "along_x_y_and_z_at_300_k_w_per_m_k": [0.118, 0.122, 0.116], "by_temperature_w_per_m_k": {"100 K": 0.11, "150 K": 0.114, "200 K": 0.117, "250 K": 0.118, "300 K": 0.118, "400 K": 0.119, "500 K": 0.119, "600 K": 0.12}}, "dielectric_response": {"method": "Perturbation theory in r²SCAN+rVV10 by our DFT code, on one shifted k-point, with the ions' part from the harmonic modes at Γ. One soft mode can dominate that part in a cell.", "known_error": "These weren't checked against measurements, and defect levels in a quenched cell's gap can inflate them. In 99 chalcogenide cells the electronic constant was a median 6% above that of a method in VASP, and the static one 9%.", "electronic_dielectric_constant": 6.41, "static_dielectric_constant": 7.64, "mean_born_charges_e": {"Se": -0.25, "Si": 2.23}}, "run_times": ["r²SCAN+rVV10 relaxation, perturbation theory with a field and Allen–Feldman sums in our DFT code (100 atoms): 1,032 s on 16 vCPUs (AMD EPYC)."]}